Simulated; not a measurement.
{"formula": "Sc3Ag2Sn", "space_group": "Cmmm", "property": "Bader charges", "method": {"name": "r²SCAN, with Bader's analysis of the density", "program": "our DFT code", "known_error": "In our tests on over 100 crystals, our DFT code's and VASP's mean charges of an element differed by 0.01 e in the median, and by about 0.3 e at most, in perchlorates, where our DFT code's match a calculation with all the electrons."}, "notes": ["Sites are numbered by element in the order of the structure's list, and are given only where an element's atoms differ by 0.05 e or more.", "A Bader charge is not an oxidation state: in a salt it's usually smaller, and in an alloy it also counts how the atoms share the space.", "Our own script averages the atoms' charges, and gives any maximum of the density on a bond between two like atoms of a non-metal or metalloid to those atoms.", "Electrons between the atoms, as in an electride, count as an atom's unless the density has a maximum there.", "The values leave out spin–orbit coupling."], "structure": {"cell": {"a": 4.742, "b": 14.336, "c": 3.682}, "sites": [["Sc", "2a", 0, 0, 0], ["Sc", "4i", 0, 0.3297, 0], ["Ag", "4j", 0, 0.1697, 0.5], ["Sn", "2c", 0.5, 0, 0.5]], "relaxed_in": "r²SCAN", "starting_structure": "a calculated one from the Alexandria database"}, "values": {"mean_charges_e": {"Sc": 1.48, "Ag": -1.45, "Sn": -1.56}, "charges_of_unlike_sites_e": {"Sc1": 1.45, "Sc2": 1.5}, "mean_basin_volumes_Å3": {"Sc": 12.5, "Ag": 27.7, "Sn": 32.4}}, "ground_state": {"method": "r²SCAN", "program": "our DFT code", "energy_above_hull_meV_per_atom": 93, "magnetic_order": "none"}, "run_times": {"this_property": ["Our DFT code, r²SCAN single point with Bader charges (6 atoms, 672 k-points): 24 s on 4 vCPUs (AMD EPYC)."]}}